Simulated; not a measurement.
{"reaction": "Si(NMe2)3(OSiH3) → Si(NMe2)2(OSiH3) + NMe2", "what": "Loss of NMe2 from tris(dimethylamino)(siloxy)silane as a radical, in the gas", "ligands": {"NMe2": "dimethylamido", "OSiH3": "siloxo"}, "about": "Each species is calculated as one uncharged molecule in vacuum, in its lowest form found, whatever its form in a real solid, liquid or vapour. Molecules are chosen to fill series, and some have never been made.", "series": ["Loss of NMe2 from M(NMe2)3(OSiH3) as a radical, in the gas", "Loss of X from Si(OSiH3)X3 as a radical, in the gas", "Loss of NMe2 from Si(NMe2)3Z as a radical, in the gas"], "method": {"program": "The DFT code, in Gaussian basis sets, with all electrons and scalar relativity (X2C).", "structures": "Shapes, conformers and spins were searched with the learned potential OrbMol-v2. The lowest few of each spin were then relaxed in PBE0-D3(BJ), which also gave the harmonic vibrations. That used x2c-TZVPPall on C and H, and the energies' basis on other atoms.", "energies": "Single points on those structures, each with a search for lower electronic states, in x2c-TZVPPall (quadruple zeta from K on) with added diffuse functions, and with no counterpoise correction. Open shells are unrestricted, and so is a singlet where that lowers it. Each species has the spin that is lowest in ωB97M-V, which is the main method. ωB97M(2) is a double hybrid.", "CCSD(T)": "On restricted Hartree–Fock orbitals, in x2c-TZVPPall, plus MP2's change on going to x2c-QZVPPall with added diffuse functions. Hf to Hg instead have cc-pwCVTZ-PP and cc-pwCVQZ-PP, with core potentials. The valence is correlated, with any shells just under it, and the rest is frozen. It isn't extrapolated to a complete basis.", "thermal_terms": "An ideal gas at 1 bar, of rigid rotors with PBE0-D3(BJ)'s unscaled harmonic vibrations. The entropy of modes under about 100 cm⁻¹ is damped by Grimme's formula. Only one conformer counts, so entropies and free energies of floppy molecules are rough. All the methods share these terms, and the spin–orbit shift.", "charges_and_bond_orders": "Intrinsic charges and spin populations come from the DFT code's own form of intrinsic atomic orbitals, and bond orders are Wiberg–Mayer indices in similar orbitals.", "spin_orbit_coupling": "Only degenerate radicals' first-order lowering is counted, from their PBE0 orbitals, or for a free atom from the DFT code's built-in PBE atom."}, "check_against_measurements": "This reaction counts as unchecked, as the check had too few cases like it. On 36 measured main-group bond enthalpies (nearly all to H, halogens or alkyls, and none of them to Ga or In), ωB97M-V is off by a mean of 10 kJ/mol (3.1%), and passes the marks that were set beforehand.", "check_of_the_search": "Of 139 random reactions that were searched again, with 2.5 times the effort and other random starts, 0 of 263 species and 2 of 32 saddles came out over 4 kJ/mol lower. The largest fall in a barrier was 41 kJ/mol (13%). The reaction enthalpies moved by a mean of 0.1 kJ/mol (0.04%). That leaves out 1 whose repeat hadn't ended.", "products_less_reactants": {"enthalpy_at_298_K_kJ_per_mol": {"ωB97M-V": 429.0, "PBE0-D3(BJ)": 398.6, "r²SCAN-D4": 381.0, "ωB97M(2)": 426.4, "CCSD(T)": 423.6}, "agreement": "The 5 values agree on its sign. They span 48 kJ/mol, or 11% of ωB97M-V's.", "its_parts_kJ_per_mol": {"ωB97M-V electronic energy": 443.2, "spin–orbit shift": 0.0, "PBE0-D3(BJ) zero-point energy": -17.3, "heating to 298 K": 3.1}, "PBE0-D3(BJ)_entropy_at_298_K_J_per_mol_K": 203, "ωB97M-V_Gibbs_energy_at_1_bar_kJ_per_mol": {"298 K": 368, "500 K": 327, "700 K": 286}, "D3(BJ)_dispersion's_part_of_PBE0's_value_kJ_per_mol": 23.9}, "the_broken_bond_in_PBE0-D3(BJ)": {"ligand": "NMe2", "distances_Å": {"Si–N": 1.712}, "bond_order": 0.82, "relaxed_force_constant_N_per_m": 431, "ligand's_intrinsic_charge_e": -0.36, "ligand's_Bader_charge_e": -0.78, "electronic_energy_to_part_the_unrelaxed_fragments_kJ_per_mol": 422, "their_relaxation_afterwards_kJ_per_mol": {"the rest": -9, "the ligand": -1}}, "ceilings_on_the_rate": {"method": "A rough ceiling, as no path was searched: the equilibrium constant, times the rate at which the two products would rejoin if every collision of hard spheres 5 Å across did so, and at most kT/h. A barrier to rejoining, a change of spin or the need to line up makes the real rate lower, perhaps by powers of ten. It's the forward rate alone, in the high-pressure limit, so a small molecule at a reactor's pressure can be far slower, and a surface far faster. The rates aren't checked against measurements, and an error of 10 kJ/mol changes one 8-fold at 300 °C. The methods share their entropies, whose error can be tenfold too, and isn't in the spread.", "200 °C": {"log10_of_the_rate_per_s": {"ωB97M-V": -26.9, "PBE0-D3(BJ)": -23.5, "r²SCAN-D4": -21.6, "ωB97M(2)": -26.6, "CCSD(T)": -26.3}, "spread_across_methods_in_powers_of_ten": 5.3, "in_ωB97M-V": {"set_by": "the products' parting", "ΔH_kJ_per_mol": 428, "log10_of_the_prefactor_of_exp(−ΔH/RT)_per_s": 20.4}}, "300 °C": {"log10_of_the_rate_per_s": {"ωB97M-V": -18.7, "PBE0-D3(BJ)": -15.9, "r²SCAN-D4": -14.3, "ωB97M(2)": -18.4, "CCSD(T)": -18.2}, "spread_across_methods_in_powers_of_ten": 4.4, "in_ωB97M-V": {"set_by": "the products' parting", "ΔH_kJ_per_mol": 427, "log10_of_the_prefactor_of_exp(−ΔH/RT)_per_s": 20.3}}, "400 °C": {"log10_of_the_rate_per_s": {"ωB97M-V": -12.9, "PBE0-D3(BJ)": -10.6, "r²SCAN-D4": -9.2, "ωB97M(2)": -12.7, "CCSD(T)": -12.5}, "spread_across_methods_in_powers_of_ten": 3.7, "in_ωB97M-V": {"set_by": "the products' parting", "ΔH_kJ_per_mol": 426, "log10_of_the_prefactor_of_exp(−ΔH/RT)_per_s": 20.2}}}, "species": [{"species": "Si(NMe2)3(OSiH3)", "name": "tris(dimethylamino)(siloxy)silane", "formula": "C6H21N3OSi2", "spin": "singlet", "starts_relaxed": {"by the learned potential": 32, "by DFT, until clearly higher": 2}, "in_PBE0-D3(BJ)": {"bonds_to_the_centre": [{"ligand": "NMe2", "count": 3, "distances_Å": {"Si–N": 1.708}, "bond_order": 0.82, "relaxed_force_constant_N_per_m": 439, "ligand's_intrinsic_charge_e": -0.36}, {"ligand": "OSiH3", "count": 1, "distances_Å": {"Si–O": 1.648}, "bond_order": 0.72, "relaxed_force_constant_N_per_m": 425, "ligand's_intrinsic_charge_e": -0.48}], "angles_degrees": {"N–Si–N": [107, 112, 114], "N–Si–O": [105, 107, 113]}, "centre's_charge_e": {"intrinsic": 1.57, "Bader": 3.19}, "dipole_moment_D": 1.16, "highest_filled_level_eV": -6.09, "orbital_gap_eV": 5.82, "zero_point_energy_kJ_per_mol": 733.6, "entropy_at_298_K_J_per_mol_K": 577, "strongest_harmonic_infrared_bands_[cm⁻¹,km/mol]": [[975, 414], [1029, 430], [1076, 342], [2984, 310], [3019, 293]], "atoms_Å": "Si 0.000 0.000 0.000; C 2.138 1.612 0.566; N 0.762 1.283 0.831; C 0.229 1.923 2.004; H 2.812 1.280 1.370; H 2.267 2.697 0.458; H 2.472 1.146 -0.362; H -0.823 1.671 2.130; H 0.305 3.014 1.920; H 0.764 1.629 2.920; C 0.005 -2.759 0.054; N 0.452 -1.521 0.642; C 1.079 -1.689 1.926; H -0.462 -2.576 -0.915; H -0.727 -3.274 0.692; H 0.843 -3.450 -0.105; H 1.957 -2.345 1.854; H 1.410 -0.726 2.315; H 0.396 -2.136 2.662; C 1.448 -0.762 -2.252; N 0.344 -0.043 -1.672; C -0.270 0.891 -2.583; H 2.231 -0.083 -2.618; H 1.897 -1.429 -1.515; H 1.120 -1.369 -3.106; H 0.443 1.651 -2.931; H -1.102 1.405 -2.101; H -0.661 0.375 -3.469; Si -2.972 -0.572 0.380; O -1.612 0.300 0.164; H -4.096 0.367 0.610; H -2.843 -1.473 1.557; H -3.269 -1.402 -0.817"}}, {"species": "Si(NMe2)2(OSiH3)", "name": "bis(dimethylamido)(siloxo)silicon", "formula": "C4H15N2OSi2", "spin": "doublet", "⟨S²⟩_in_ωB97M-V": 0.752, "starts_relaxed": {"by the learned potential": 32, "by DFT, until clearly higher": 3}, "in_PBE0-D3(BJ)": {"bonds_to_the_centre": [{"ligand": "NMe2", "count": 2, "distances_Å": {"Si–N": 1.717}, "bond_order": 0.93, "relaxed_force_constant_N_per_m": 406, "ligand's_intrinsic_charge_e": -0.31}, {"ligand": "OSiH3", "count": 1, "distances_Å": {"Si–O": 1.656}, "bond_order": 0.77, "relaxed_force_constant_N_per_m": 401, "ligand's_intrinsic_charge_e": -0.49}], "angles_degrees": {"N–Si–N": [108], "N–Si–O": [104, 114]}, "centre's_charge_e": {"intrinsic": 1.14, "Bader": 2.37}, "centre's_intrinsic_spin_population": 0.72, "dipole_moment_D": 1.52, "highest_filled_level_eV": -5.16, "orbital_gap_eV": 3.57, "zero_point_energy_kJ_per_mol": 513.6, "entropy_at_298_K_J_per_mol_K": 501, "strongest_harmonic_infrared_bands_[cm⁻¹,km/mol]": [[967, 505], [1019, 253], [1044, 273], [2208, 211], [2991, 263]], "atoms_Å": "Si 0.000 0.000 0.000; C -0.880 1.776 1.893; N 0.229 1.290 1.109; C 1.516 1.680 1.631; H -1.824 1.430 1.472; H -0.893 2.873 1.900; H -0.826 1.438 2.936; H 1.668 1.323 2.658; H 1.603 2.773 1.646; H 2.314 1.284 1.006; C -1.561 1.720 -1.537; N -1.318 0.392 -1.024; C -2.222 -0.607 -1.538; H -1.454 1.754 -2.629; H -0.853 2.427 -1.105; H -2.575 2.061 -1.292; H -3.264 -0.365 -1.293; H -2.151 -0.696 -2.630; H -1.993 -1.582 -1.104; Si 1.877 -0.489 -2.326; O 1.452 -0.132 -0.785; H 3.349 -0.656 -2.371; H 1.479 0.607 -3.248; H 1.225 -1.746 -2.780"}}, {"species": "NMe2", "name": "dimethylaminyl radical", "formula": "C2H6N", "smiles": "C[N]C", "spin": "doublet", "⟨S²⟩_in_ωB97M-V": 0.754}], "run_times": ["search over shapes, conformers and spins, with the learned potential OrbMol-v2, 3 runs (9 to 33 atoms): 11 to 199 s each on 4 vCPUs (AMD EPYC).", "PBE0-D3(BJ) relaxations and vibrations, in the DFT code (33 atoms): 326 s on 16 vCPUs (AMD EPYC).", "single points in four functionals, with PBE0's charges and bond orders, in the DFT code (33 atoms): 172 s on 16 vCPUs (AMD EPYC).", "PBE0-D3(BJ) relaxations and vibrations, in the DFT code (24 atoms): 492 s on 8 vCPUs (AMD EPYC).", "single points in four functionals, with PBE0's charges and bond orders, in the DFT code (24 atoms): 149 s on 8 vCPUs (AMD EPYC).", "PBE0-D3(BJ) relaxations and vibrations, in the DFT code (9 atoms): 16 s on 4 vCPUs (AMD EPYC).", "single points in four functionals, with PBE0's charges and bond orders, in the DFT code (9 atoms): 31 s on 4 vCPUs (AMD EPYC).", "CCSD(T) in a triple-zeta basis, and MP2 in a quadruple-zeta one, in the DFT code, 2 runs (24 to 33 atoms): 45 to 63 s each on one H200.", "CCSD(T) in a triple-zeta basis, and MP2 in a quadruple-zeta one, in the DFT code (9 atoms): 28 s on 8 vCPUs (AMD EPYC).", "PBE0-D3(BJ) single points of the two unrelaxed fragments, in the DFT code (24 atoms): 10 s on 8 vCPUs (AMD EPYC)."]}